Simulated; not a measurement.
{"formula": "Mg5Au3In", "space_group": "P6_3/mcm", "property": "optical response and colour of a metal", "method": {"name": "r²SCAN", "program": "dft", "known_error": "In our tests on 21 metals, its reflectance near 633 nm missed the measured one by 4 percentage points in the median, but by 19 to 28 in copper, TiN and AuAl₂, and in an earlier test by 38 in VN."}, "notes": ["The spectrum is that of independent particles, without local fields or spin–orbit coupling. The free electrons' damping isn't calculated, but taken as 0.1 eV. The transitions between bands are smeared by 0.1 eV, and their lifetimes, which would smooth peaks and dips, are left out.", "A reflectance is a flat surface's at normal incidence, and the colour is that of its mirror reflection in daylight. They and ε are means over polarisations. The film is free-standing and has that mean ε, and the sunlight is AM1.5G. The sphere is far smaller than the wavelength, and a value for a range is a mean over photon energy.", "r²SCAN puts the filled d bands of Au too high, so any transitions from them begin too low, in a true metal by some tenths of an eV.", "The lowest plasmon is taken as the first energy at which ε₁ rises through zero with an ε₂ under 2, or under 5 if that zero is sharp. The strongest peak of energy loss can lie far higher. Over 8 eV ε₁ often grazes zero, so the plasmon can be many eV wide, and another zero could have counted. Its energy hasn't been tested against measurement."], "structure": {"cell": {"a": 8.155, "c": 5.927}, "sites": [["Mg", "4d", "1/3", "2/3", 0], ["Mg", "6g", 0.3299, 0, 0.25], ["Au", "6g", 0.6567, 0, 0.25], ["In", "2b", 0, 0, 0]], "relaxed_in": "r²SCAN", "starting_structure": "a calculated one from the Alexandria database"}, "values": {"unscreened_plasma_energy_of_free_electrons_eV": 5.86, "least_unscreened_plasma_energy_over_polarisations_eV": 5.7, "polarisation_of_plasmon_and_onset": "none, as they are those of the mean ε", "lowest_plasmon_eV": 11.12, "interband_onset_eV": null, "reflectance_percent": {"450 nm": 76, "550 nm": 81, "633 nm": 82, "650 nm": 82}, "permittivity_at_633_nm": {"ε1": -25, "ε2": 15}, "interband_ε2": {"0.5 eV": 152, "0.75 eV": 72, "1 eV": 55, "1.25 eV": 34, "1.5 eV": 25, "2 eV": 14, "3 eV": 6.2, "5 eV": 2.9}, "plasmonic_quality_−ε1/ε2_at_633_nm": 1.6, "colour_CIELAB": {"L*": 92, "a*": -1, "b*": 4, "C*": 4}, "sunlight_absorbed_by_an_opaque_piece_percent": 18, "daylight_through_a_10_nm_film_percent": 24, "width_of_hyperbolic_range_eV": 0.0, "absorption_of_a_small_sphere_in_water_um2_per_um3": {"400 to 700 nm": 12, "700 to 1350 nm": 2.0}, "mean_interband_ε2_from_800_to_2500_nm": 57}, "ground_state": {"method": "r²SCAN", "program": "dft", "energy_above_hull_meV_per_atom": 45, "magnetic_order": "none"}, "notes_on_the_results": {"notes": ["The free electrons' plasma energy is 5.86 eV (5.9 across c and 5.7 along c). With the transitions between bands, the lowest plasmon lies at 11.12 eV, where the mean ε₁ rises through zero and ε₂, with the free electrons' part, is 1.1.", "The mean ε₂ of the transitions between bands is already over 1 at 0.3 eV, the lowest energy that is looked at, so no onset is given. A clear window, in which it stays under 1 just above the plasmon, is looked for only where the plasmon lies under 5 eV.", "At 633 nm, depending on the polarisation, it reflects 84% across c and 79% along c, a contrast of 5 points.", "The absorption of a small sphere of it in water has no strong, clear peak between 0.5 and 5 eV, but rises to 174 μm² per μm³ by 5 eV. The sphere's plasmon needs ε₁ near −3.5 and a small ε₂."]}, "run_times": {"this_property": ["r²SCAN single point with independent-particle optics (18 atoms, 216 k-points, 221 bands, k·p interpolation between the k-points): 2.2 min on 4 vCPUs (Intel Xeon)."]}}